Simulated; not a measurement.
{"formula": "ZrSe2", "space_group": "P-3m1", "property": "the optical frequencies, with the atoms that move in each", "method": {"name": "lattice dynamics at Γ, starting from the crystal as relaxed in r²SCAN0", "program": "our DFT code", "run_in": "r²SCAN0", "as_run": ["Our DFT code calculated the vibrations at Γ by perturbation theory in r²SCAN0, for the relaxed crystal."], "in_general": "The harmonic frequencies at the zone centre of the primitive cell are calculated in the ground state's own method and magnetic order, for a metal or an insulator. They leave out the longitudinal shift, anharmonicity and the rest of the zone, so they can't show that a crystal is stable. Against 15 or more crystals' measurements, r²SCAN's and HSE06's highest frequency was typically 2 or 3% off, more if soft. Our DFT code gives the force constants, or VASP the forces on displaced atoms, from which our own scripts take them. The scripts impose the crystal's symmetry and the acoustic sum rule, and find the modes."}, "notes": ["Our DFT code calculated the vibrations at Γ by perturbation theory in r²SCAN0, for the relaxed crystal."], "values": {"lowest_optical_vibration_at_Γ_in_cm⁻¹": 118, "highest_vibration_at_Γ_without_the_longitudinal_shift_in_cm⁻¹": 263}, "structure": {"cell": {"a": 3.807, "c": 6.421}, "sites": [["Zr", "1a", 0, 0, 0], ["Se", "2d", "1/3", "2/3", 0.2412]], "relaxed_in": "r²SCAN0", "starting_structure": "a calculated one from the Materials Project"}, "notes_on_the_results": {"notes": ["Optical vibrations at Γ in cm⁻¹, each with the element that has the largest share of its kinetic energy: 118 (×2, 63% Zr), 151 (×2, 100% Se), 196 (100% Se), 263 (63% Zr). In a polar crystal these are the transverse frequencies.", "Each element's frequency in cm⁻¹, if one of its atoms moved in every primitive cell, all in step, with the other atoms held, as a root mean square over sites and directions: Zr 143 and Se 141. That leaves out the forces between an atom and its own copies, the nearest 3.8 Å away, so an atom that moved alone could be far faster. The root mean square of all the frequencies at Γ, with the three acoustic ones as zero, is 142 cm⁻¹."]}, "run_times": {"this_calculation": ["Our DFT code, r²SCAN0 DFPT Γ-point phonons with their ground state (3 atoms, 320 k-points): 2.1 min on 32 vCPUs (Intel Xeon)."]}}